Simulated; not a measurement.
{"formula": "CsTlGa2Cl8", "space_group": "R-3", "property": "orbital make-up of the electronic states", "method": {"name": "r²SCAN+rVV10, with Löwdin's projections of the states", "program": "our DFT code", "known_error": "In our tests on 61 crystals, our DFT code and VASP agreed within 0.05 eV on a centre and 1 point on a share nine times in ten, but another choice of orbitals often changes a share by 10 to 60% of itself, and typically moves a centre by 0.1 eV, or by 0.3 for an early metal's d and 0.7 for a metal's p."}, "notes": ["Our DFT code projects the states on free atoms' orbitals, made orthogonal by Löwdin's method, and our own script averages over energy, so counts and shares are approximate.", "A shell's centre is the mean energy of the middle 80% of its filled states, over all its element's atoms, and its marks are the means around their 10% and 90% points. Its count includes its share of the bonds, so a formally empty shell has one too.", "Energies are from the valence-band top, and states are counted down to −17 eV. A shell may have gaps between its marks, so its centre is a mean and needn't be a level. Weight in a distant band can pull a mark far out, and the centre too.", "The shares of the highest filled and the lowest empty state are means over any states that are degenerate with them. Those within 0.3 eV can differ, since a flatter band nearby can outweigh that state.", "The rest of the states lies in shells that aren't named, such as most elements' outer s, or in no orbital, as between the atoms. Most metals' empty p shells aren't projected on, so their neighbours' counts and shares take in part of that weight.", "The empty d shell of Cs isn't projected on, so the other atoms' shares take in part of that weight.", "These states are calculated without spin–orbit coupling, which would split Cs 5p and Tl 6p.", "The remaining notes are on the crystal's structure and ground state.", "Without spin–orbit coupling, the gap in r²SCAN+rVV10 of a halide of Tl or Pb is typically about 10% too narrow.", "With spin–orbit coupling a gap in r²SCAN+rVV10 is usually too narrow, so it needn't be nearer the real one than the gap without."], "structure": {"cell": {"a": 6.714, "c": 27.928}, "sites": [["Cs", "3a", 0, 0, 0], ["Tl", "3b", 0, 0, 0.5], ["Ga", "6c", 0, 0, 0.2564], ["Cl", "6c", 0, 0, 0.3345], ["Cl", "18f", -0.0005, 0.399, 0.4367]], "relaxed_in": "r²SCAN+rVV10", "starting_structure": "a calculated one from the Alexandria database"}, "values": {"filled_shells": {"Cs 5p": {"electrons_per_atom": 6.0, "centre_eV": -5.95, "lower_mark_eV": -6.0, "upper_mark_eV": -5.6}, "Tl 6s": {"electrons_per_atom": 2.0, "centre_eV": -2.45, "lower_mark_eV": -3.9, "upper_mark_eV": -0.1}, "Tl 6p": {"electrons_per_atom": 0.6, "centre_eV": null, "lower_mark_eV": null, "upper_mark_eV": -1.1}, "Ga 4s": {"electrons_per_atom": 0.9, "centre_eV": -7.77, "lower_mark_eV": -14.6, "upper_mark_eV": -5.2}, "Ga 4p": {"electrons_per_atom": 1.5, "centre_eV": null, "lower_mark_eV": null, "upper_mark_eV": -2.3}, "Cl 3p": {"electrons_per_atom": 5.4, "centre_eV": -1.55, "lower_mark_eV": -3.6, "upper_mark_eV": -0.6}}, "shares_within_0.3_eV_of_the_valence_band_top_percent": {"Cl 3p": 68, "Tl 6s": 30, "Ga 4p": 1, "the rest": 2}, "shares_within_0.3_eV_of_the_conduction_band_bottom_percent": {"Tl 6p": 32, "Ga 4s": 27, "Cl 3p": 20, "the rest": 20}, "shares_of_the_highest_filled_state_percent": {"Cl 3p": 72, "Tl 6s": 26, "the rest": 2}, "shares_of_the_lowest_empty_state_percent": {"Tl 6p": 37, "Ga 4s": 25, "Cl 3p": 17, "the rest": 21}}, "ground_state": {"method": "r²SCAN+rVV10", "program": "our DFT code", "energy_above_hull_meV_per_atom": 7, "magnetic_order": "none"}, "notes_on_the_results": {"notes": ["Part of Tl 6p lies far down, among the s bands, which pull its lower mark down to −14.5 eV, and can pull its centre too, which comes out at −4.13 eV, so neither is given as a value.", "Part of Ga 4p lies far down, among the s bands, which pull its lower mark down to −14.7 eV, and can pull its centre too, which comes out at −6.87 eV, so neither is given as a value.", "The highest energy at which Cs 5p holds most of the states is −5.90 eV, and the next band begins 0.40 eV above that."]}, "run_times": {"this_property": ["Our DFT code, r²SCAN+rVV10 single point with density of states (12 atoms, 5×5×5 k-mesh, 10×10×10 k-mesh for the density of states): 17 s on 16 vCPUs (AMD EPYC)."]}}